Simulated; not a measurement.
{"formula": "CaTeF6", "space_group": "C2/m", "property": "relaxed structure and formation energy", "method": {"name": "r²SCAN", "program": "our DFT code", "known_error": "On oxides and halides in our tests, it missed measured formation enthalpies by 0.07 eV per atom and volumes by 1% on average. Its competing phases and elements may have used any of our builds. Put on one zero, their energies agreed within 0.13 meV per atom in nine of ten, but about one magnetic run in fifty ended in another state."}, "notes": ["The values with spin–orbit coupling rest on a further run, with no atom moved. All the others leave it out. In our tests on six compounds, our DFT code and VASP differed by 0.01 eV per atom on average in the coupling's effect on the formation energy.", "The hull is built from a list of measured and predicted phases of these elements, in the same method. Most of those were relaxed by a learned potential and then loosely by DFT, which in a few left the potential's cell as it was.", "A label such as F1 counts that element's sites, in the structure's order.", "The formation energy is relative to fcc Ca, trigonal Te and F₂ molecules.", "Our list of phases has no other structure of this formula, so none was compared.", "The gap of a halide in r²SCAN is typically 25 to 35% too narrow, by our tests.", "With spin–orbit coupling a gap in r²SCAN is usually too narrow, so it needn't be nearer the real one than the gap without."], "caution": "Some of these results are doubtful; see the notes after them.", "values": {"formation_energy_eV_per_atom": -2.882, "energy_above_hull_meV_per_atom": 104, "cohesive_energy_eV_per_atom": 4.09, "band_gap_eV": 4.86, "gap_is_direct": false, "least_direct_gap_eV": 4.87, "density_g_per_cm3": 3.0, "volume_Å3_per_atom": 19.48, "magnetic_order": "none", "formation_energy_with_spin_orbit_eV_per_atom": -2.871, "band_gap_with_spin_orbit_eV": 4.51, "least_direct_gap_with_spin_orbit_eV": 4.53, "dimensions_of_bonding": 3, "is_polar": false, "nearest_neighbours_Å": {"Te–F": 2.08, "Ca–F": 2.25}, "neighbours": {"Ca": "6 F (4 at 2.25 and 2 at 2.26 Å) [CaF₆ octahedron]", "Te": "6 F at 2.08 Å [TeF₆ octahedron]", "F1": "1 Te at 2.08 Å and 1 Ca at 2.26 Å", "F2": "1 Te at 2.08 Å and 1 Ca at 2.25 Å"}, "lowest_mixture_of_other_formulas": [{"formula": "TeF4", "space_group": "P2_12_12_1", "share_of_atoms": 0.625, "formation_energy_eV_per_atom": -2.231, "structure_is_from": "the Materials Project"}, {"formula": "CaF2", "space_group": "Fm-3m", "share_of_atoms": 0.375, "formation_energy_eV_per_atom": -4.245, "structure_is_from": "the Materials Project"}], "energy_above_that_mixture_meV_per_atom": 104}, "structure": {"cell": {"a": 10.388, "b": 6.126, "c": 5.994, "beta": 125.23}, "sites": [["Ca", "2a", 0, 0, 0], ["Te", "2d", 0, 0.5, 0.5], ["F", "4i", 0.2607, 0, 0.3346], ["F", "8j", 0.0369, 0.2603, 0.7763]], "relaxed_in": "r²SCAN", "before_relaxation": {"source": "a calculated one from the Alexandria database", "space_group": "C2/m", "cell": {"a": 8.612, "b": 6.376, "c": 5.585, "beta": 115.56}, "sites": [["Ca", "2a", 0, 0, 0], ["Te", "2d", 0, 0.5, 0.5], ["F", "4i", 0.238, 0, 0.4078], ["F", "8j", 0.0663, 0.2705, 0.7952]]}}, "notes_on_the_results": {"notes": ["DFT reaches this structure both by itself and after a learned potential has taken the relaxation's first steps. No distortion of lower symmetry was looked for, except any that an order of spins or orbitals brings, so the crystal may be unstable against one.", "The crystal's relaxation moved far from the starting structure.", "Through its 6 F, Ca shares corners with 6 Te. Through its 6 F, Te shares corners with 6 Ca.", "No moments survive from a start with parallel spins.", "The band gap is indirect, from the zone-boundary point k = (0.5, 0.5, 0) to the zone-boundary point k = (0, 0, 0.5). The least direct gap lies at the zone-boundary point k = (0, 0, 0.5). Here k is in the reciprocal axes of the conventional cell."]}, "run_times": {"relaxation_and_ground_state": ["The learned potential PET-MAD, first guess at the structure, which DFT may not use (8 atoms): 15 s on 4 vCPUs (AMD EPYC).", "Our DFT code, r²SCAN single point, 4 runs (8 atoms): from 6 s (48 k-points) to 11 s (252 k-points) on 4 vCPUs (AMD EPYC), summing to 35 s.", "Our DFT code, r²SCAN relaxation, 3 runs (8 atoms): from 7 s (48 k-points, 2 steps) to 16 s (48 k-points, 8 steps) on 4 vCPUs (AMD EPYC), summing to 37 s.", "Our DFT code, r²SCAN single point with band energies, 2 runs (8 atoms, 4×4×4 k-mesh): 10 s (bands at 44 k-points) and 13 s (bands at 134 k-points) on 4 vCPUs (AMD EPYC).", "Our DFT code, r²SCAN+SOC single point with band energies (8 atoms, 48 k-points, bands at 8 k-points): 13 s on 4 vCPUs (AMD EPYC).", "Our DFT code, r²SCAN+SOC single point with band energies (8 atoms, 48 k-points, with a search for the band edges over many further k-points): 7 s on 16 vCPUs (AMD EPYC).", "Together these used 10 vCPU-minutes."]}}